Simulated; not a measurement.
{"step": "a step that breaks Si176–Si178 and O237–H239 and forms Si176–H239 and Si178–H239, which the search gave in place of Si–Si + H₂O → Si–OH + H–Si", "site": "a vacancy of O", "place": "1.9 Å into the amorphous Si₄O₅N₂ from interface 1, Si(001) under Si₄O₅N₂", "stack": "Si₄O₅N₂ on Si(001)", "model": "The clean cell has 236 atoms and is 11.5 × 11.5 Å in the plane. It repeats 18 Å of Si and 11 Å of amorphous Si₄O₅N₂, with no vacuum. In the plane the Si has r²SCAN's lattice constant (a = 5.444 Å). The film is one small, fully bonded network of about 2.4 g/cm³, which stands in for the glass. The channel's atoms with one, two and three bonds to O or N number 4, 4 and 1 at interface 1, and 4, 5 and 3 at interface 2. The cell is one of 48 networks that were annealed by switching bonds under a model of springs, with six H atoms on chosen sorts of site. The learned potential PET-MAD relaxed the lowest, and r²SCAN chose among eight for a low energy, a clean gap, a small field in the channel and a usual density. The cell was aged until 47 anneals and pushes with PET-MAD proposed nothing that r²SCAN put 0.01 eV lower. r²SCAN then relaxed its atoms and its period. A real interface has many local structures, and this is only one.", "method": "Plane-wave PAW DFT in our DFT code, with waves that fade out about a cutoff of 510 eV and end at 561, the one k-point (¼, ¼, ¼) and 0.01 eV of Gaussian smearing. A model of springs sketched routes for this step, with its possible partners and the sides from which they meet. PET-MAD and another learned potential followed those, and proposed 2 routes. The meta-GGA r²SCAN took a single point at each one's top, and relaxed the ends of each, with all atoms free in a fixed lattice. It ran a climbing-image nudged elastic band of five inner images on 1 of them. The screened hybrid HSE06 then relaxed that route's ends and band again. The values in the double range-separated hybrid HISS are single points on HSE06's structures. The values in r²SCAN+rVV10 and the GGA RPBE are single points on r²SCAN's structures. The periodic images of each stage's fitted dipole are removed by this study's own model of layered dielectrics. Every functional's start, top and end were solved with a search for lower electronic states. This is one step at one site of one model, and another mechanism can be lower. The energies have no vibrations, tunnelling or temperature.", "known_errors": "Against 10 measured activation energies of H₂'s reaction with dangling bonds and of the H's loss, with zero-point terms, HSE06 was 0.35 eV off on average (16% of their size). That missed our marks, but beat predicting no change between like cases. The others' mean misses were: HISS 0.36 eV (17%), r²SCAN 0.39 eV (18%). At the Si and Ge of a channel, its barriers counted from H₂ in the gas were on average 0.33 eV too low (21%), and its energies to free an H atom 0.48 eV too high (18%). Some of the measured barriers count from H₂ dissolved in the oxide, which could move that first error by 0.1 eV (6%) either way. Those are all in Si, SiGe, SiC or SiO₂, and no other material's, passivant's or step's energy was checked. In 162 cases drawn at random, a wider search from another seed found a top over 0.1 eV lower in r²SCAN for 11, by up to 1.05 eV (65% of its barrier). In 124 cases, VASP's r²SCAN barrier on the same structures differed by 0.01 eV on average (0.9%). A site alone was relaxed once from the clean stack's structure, with no search for lower forms. ", "notes": ["The path was begun for the named step, so a more direct one between these ends can be much lower.", "In HSE06 and r²SCAN the step between the relaxed ends differs from its name, as Si176–H239 also forms and Si176–O237 is parted at both ends."], "conventions": "The reaction energy is the end's less the start's. Each is this route's own local minimum, with the reactants or the products side by side, and their lowest form can lie well under it. Atoms keep their numbers in the clean stack, but for added ones and the site's own H, which follow those, and z runs across the layers. Each near atom is given in one periodic image, so a bond may cross the cell's edge. An IAO charge is an atom's charge in our DFT code's intrinsic atomic orbitals.", "bonds_in_HSE06": {"broken": ["Si176–Si178", "O237–H239"], "formed": ["Si176–H239", "Si178–H239"]}, "barrier_eV": {"HSE06": 1.0, "HISS": 1.11, "r²SCAN": 0.85, "r²SCAN+rVV10": 0.84, "RPBE": 0.76}, "reverse_barrier_eV": {"HSE06": 0.7, "HISS": 0.86, "r²SCAN": 0.71, "r²SCAN+rVV10": 0.68, "RPBE": 0.6}, "reaction_energy_eV": {"HSE06": 0.29, "HISS": 0.26, "r²SCAN": 0.14, "r²SCAN+rVV10": 0.16, "RPBE": 0.16}, "eV over the neutral site alone and H₂O in the gas": {"start": {"HSE06": 0.79, "HISS": 0.72, "r²SCAN": 0.58, "r²SCAN+rVV10": 0.36, "RPBE": 1.4}, "top": {"HSE06": 1.79, "HISS": 1.84, "r²SCAN": 1.42, "r²SCAN+rVV10": 1.2, "RPBE": 2.16}, "end": {"HSE06": 1.08, "HISS": 0.98, "r²SCAN": 0.71, "r²SCAN+rVV10": 0.52, "RPBE": 1.56}}, "agreement_of_the_functionals": {"spread_of_the_barrier": "0.35 eV, or 35% of HSE06's barrier", "all_give_the_reaction_energy_one_sign": true}, "paths": {"HSE06": {"distance_along_it_angstrom": [0.0, 0.03, 0.73, 1.15, 1.52, 1.97, 2.38], "uncorrected_energy_eV": [0.0, 0.0, 0.34, 1.0, 0.65, 0.34, 0.29], "lengths_angstrom": {"Si176–Si178": [2.48, 2.48, 2.62, 2.76, 2.87, 3.01, 3.06], "Si176–O237": [3.29, 3.29, 3.04, 3.07, 3.16, 3.24, 3.26], "Si176–H239": [2.33, 2.33, 2.13, 1.88, 1.71, 1.62, 1.62], "Si178–H239": [2.47, 2.47, 2.05, 1.8, 1.67, 1.62, 1.63], "O237–H239": [0.97, 0.97, 1.01, 1.42, 1.84, 2.24, 2.42]}}, "r²SCAN": {"distance_along_it_angstrom": [0.0, 0.54, 1.5, 1.93, 2.37, 2.6, 3.16], "uncorrected_energy_eV": [0.0, 0.01, 0.27, 0.85, 0.44, 0.25, 0.14], "lengths_angstrom": {"Si176–Si178": [2.49, 2.48, 2.61, 2.75, 2.89, 2.96, 3.06], "Si176–O237": [3.29, 3.29, 3.06, 3.08, 3.17, 3.21, 3.25], "Si176–H239": [2.32, 2.33, 2.13, 1.89, 1.69, 1.63, 1.62], "Si178–H239": [2.43, 2.43, 2.06, 1.8, 1.65, 1.62, 1.63], "O237–H239": [0.97, 0.97, 1.02, 1.42, 1.9, 2.12, 2.41]}}}, "hydrogen's_vibrations_in_r²SCAN": {"moving_atoms_with_all_others_held": ["H239"], "harmonic_modes_per_cm": {"start": [604, 1099, 3452], "top": ["1113i", 1091, 1352], "end": [777, 1090, 1859]}, "zero_point_energy_to_add_eV": {"barrier": {"H": -0.168, "D": -0.119}, "reverse_barrier": {"H": -0.08, "D": -0.056}, "reaction_energy": {"H": -0.089, "D": -0.063}}}, "rates": {"about": "Estimates as (kT/h) exp(−barrier/kT), with any zero-point term above, and with no entropy or tunnelling. They are for atoms that already lie as at that end, so the supply of a reactant isn't in them. A barrier under 0.15 eV has none, nor has a path with no top between its ends, or an end that is held or that lies over a dip. The isotope ratio is from the harmonic partition functions of the modes above. An error of 0.1 eV is a factor of 18 at 125 °C, and of 6 at 400 °C.", "forward at 125 °C": {"log10_per_second": {"HSE06": 2.4, "HISS": 1.0, "r²SCAN": 4.3, "r²SCAN+rVV10": 4.4, "RPBE": 5.4}, "spread_in_decades": 4.4, "rate_over_that_with_D_for_every_moving_H": 4.6}, "forward at 400 °C": {"log10_per_second": {"HSE06": 6.9, "HISS": 6.1, "r²SCAN": 8.0, "r²SCAN+rVV10": 8.1, "RPBE": 8.7}, "spread_in_decades": 2.6, "rate_over_that_with_D_for_every_moving_H": 2.6}, "reverse at 125 °C": {"log10_per_second": {"HSE06": 5.1, "HISS": 3.0, "r²SCAN": 4.9, "r²SCAN+rVV10": 5.3, "RPBE": 6.3}, "spread_in_decades": 3.3, "rate_over_that_with_D_for_every_moving_H": 2.1}, "reverse at 400 °C": {"log10_per_second": {"HSE06": 8.5, "HISS": 7.3, "r²SCAN": 8.4, "r²SCAN+rVV10": 8.7, "RPBE": 9.3}, "spread_in_decades": 2.0, "rate_over_that_with_D_for_every_moving_H": 1.7}}, "electrons_in_HSE06": {"gap of Si, eV": 1.13, "start": {"iao_charges": {"O237": -0.62, "H238": 0.38, "H239": 0.36, "Si178": 1.07, "Si176": 1.29}}, "top": {"iao_charges": {"O237": -0.76, "H238": 0.35, "H239": 0.1, "Si178": 1.24, "Si176": 1.47}}, "end": {"iao_charges": {"O237": -0.85, "H238": 0.34, "H239": -0.21, "Si178": 1.43, "Si176": 1.64}}}, "ends_in_HSE06": {"start": [{"atom": "O237", "bonds_angstrom": {"H239": 0.968, "H238": 0.972, "Si157": 2.033}, "bond_angles_degrees": [107.4, 112.9, 113.6]}, {"atom": "H238", "bonds_angstrom": {"O237": 0.972}}, {"atom": "H239", "bonds_angstrom": {"O237": 0.968}}, {"atom": "Si178", "bonds_angstrom": {"N128": 1.714, "N131": 1.721, "N136": 1.728, "Si176": 2.479}, "bond_angles_degrees": [90.6, 103.3, 106.0, 107.9, 111.2, 134.4]}, {"atom": "Si176", "bonds_angstrom": {"O206": 1.676, "O191": 1.702, "N135": 1.746, "Si178": 2.479}, "bond_angles_degrees": [90.0, 110.6, 110.8, 112.3, 112.5, 118.7]}], "end": [{"atom": "O237", "bonds_angstrom": {"H238": 0.961, "Si157": 1.764}, "bond_angles_degrees": [107.7]}, {"atom": "H238", "bonds_angstrom": {"O237": 0.961}}, {"atom": "H239", "bonds_angstrom": {"Si176": 1.618, "Si178": 1.63}, "bond_angles_degrees": [141.1]}, {"atom": "Si178", "bonds_angstrom": {"H239": 1.63, "N128": 1.666, "N136": 1.667, "N131": 1.69}, "bond_angles_degrees": [94.5, 104.0, 110.3, 111.4, 111.7, 122.1]}, {"atom": "Si176", "bonds_angstrom": {"H239": 1.618, "O191": 1.625, "O206": 1.64, "N135": 1.724}, "bond_angles_degrees": [97.2, 101.3, 104.3, 115.1, 117.0, 117.3]}]}, "near_atoms_in_HSE06_angstrom": {"start": {"H239": [0.23, -0.73, -0.09], "O237": [-0.13, -1.47, -0.59], "Si178": [-1.08, 1.34, -0.38], "Si176": [0.83, 1.13, 1.18], "H238": [0.36, -1.53, -1.43], "O191": [1.72, -0.33, 1.2], "N136": [-1.43, 0.71, -1.96], "N135": [-0.27, 1.19, 2.53], "N128": [-2.45, 1.23, 0.65], "O202": [-0.87, -2.24, 1.53], "Si180": [2.51, -1.63, 0.43], "O222": [2.67, -1.0, -1.06], "Si157": [-0.13, -3.23, 0.44], "Si179": [-2.01, 0.94, 2.27], "O206": [1.82, 2.48, 1.09], "N131": [-1.09, 2.94, -1.01], "Si115": [-1.82, -0.81, -2.68], "Si109": [2.39, -0.3, -2.54], "N134": [1.64, -3.17, 0.39], "O199": [-2.67, -1.94, -1.74], "Si116": [-1.37, 2.36, -2.63], "O213": [-0.76, -3.7, -1.02], "Si100": [0.36, -1.07, -3.75], "Si173": [-0.03, 1.49, 4.22], "Si149": [-3.8, 2.35, 0.38], "Si165": [-1.58, 4.26, -0.06], "H119": [2.29, -3.0, -2.56]}, "top, those over 0.1 Å from the start": {"H239": [0.0, 0.0, 0.0], "O237": [-0.02, -1.37, -0.4], "Si178": [-1.22, 1.26, -0.44], "Si176": [0.93, 1.03, 1.27], "H238": [0.28, -1.43, -1.31], "O191": [1.87, -0.32, 1.34], "Si157": [-0.11, -3.07, 0.38]}, "end, those over 0.1 Å from the start": {"H239": [0.17, 0.94, 0.07], "O237": [-0.02, -1.43, -0.36], "Si178": [-1.31, 1.31, -0.52], "Si176": [1.06, 1.08, 1.4], "H238": [0.27, -1.53, -1.27], "O191": [1.91, -0.3, 1.37], "N136": [-1.53, 0.7, -2.05], "O202": [-0.86, -2.3, 1.64], "O222": [2.71, -0.91, -1.01], "Si157": [-0.1, -3.05, 0.35], "O206": [1.9, 2.48, 1.18], "O213": [-0.75, -3.64, -1.12]}}, "run_times": ["r²SCAN relaxation in our DFT code (236 atoms): 60 s on 16 vCPUs (AMD EPYC).", "r²SCAN single point with a search for lower states in our DFT code, 5 runs (235 to 238 atoms): 93 to 717 s each on 16 vCPUs (AMD EPYC, AMD EPYC 9755, Intel Xeon).", "sketches of the reaction's routes from a model of springs: 5 s on 2 vCPUs (AMD EPYC).", "searches for saddles and their ends with a learned potential, and not DFT (238 atoms): 110 s on one shared H100.", "r²SCAN single point in our DFT code, 2 runs (238 atoms): 74 to 87 s each on 16 vCPUs (Intel Xeon).", "r²SCAN relaxation of a reaction's end in our DFT code, 5 runs (235 to 238 atoms): 87 to 268 s each on 16 vCPUs (Intel Xeon).", "search of the reaction's routes with the learned potential PET-MAD (238 atoms): 907 s on 16 vCPUs (AMD EPYC).", "r²SCAN elastic band in our DFT code (238 atoms): 1,729 s on 16 vCPUs (Intel Xeon).", "HSE06 relaxation in our DFT code (236 atoms): 245 s on 16 vCPUs (AMD EPYC).", "HSE06 single point with a search for lower states in our DFT code (236 atoms): 29 s on one H200.", "HSE06 relaxation of a reaction's end in our DFT code, 3 runs (235 to 238 atoms): 17 to 26 s each on one H100.", "HSE06 elastic band in our DFT code (238 atoms): 85 s on one H100.", "HSE06 single point with a search for lower states in our DFT code, 4 runs (235 to 238 atoms): 29 to 32 s each on one H100.", "HISS single point with a search for lower states in our DFT code, 4 runs (235 to 238 atoms): 45 to 56 s each on one H100.", "HISS single point with a search for lower states in our DFT code (236 atoms): 48 s on one H200.", "RPBE single point with a search for lower states in our DFT code, 5 runs (235 to 238 atoms): 61 to 360 s each on 16 vCPUs (AMD EPYC, Intel Xeon).", "r²SCAN+rVV10 single point with a search for lower states in our DFT code, 5 runs (235 to 238 atoms): 82 to 316 s each on 16 vCPUs (AMD EPYC, Intel Xeon).", "r²SCAN displacements of hydrogen in our DFT code, 3 runs (238 atoms): 108 to 641 s each on 16 vCPUs (AMD EPYC, Intel Xeon)."]}